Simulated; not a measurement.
{"material": "Pm-3m YbHg(111) on P3₁12 V₆C₅(0001)", "family": "joints between two conductors", "design": {"substrate": "V6C5", "film": "YbHg", "fit": 1}, "method": "One abrupt interface between two stoichiometric slabs in vacuum, at 0 K, with the film strained to the substrate. Indices are on the axes of each space group's standard setting. Each crystal was relaxed beforehand in r²SCAN+rVV10 in VASP. The learned potential PET-MAD ranked its faces and endings, and with D3 chose the arrangement, and but for magnetic metals and some other magnets set the film's thinning and inner displacements and each slab's far face, which DFT holds as they are. r²SCAN+rVV10 in our DFT code (PAW, 480 eV, dipole correction) relaxed up to 6 Å on each side of the interface, and the same atoms of each slab alone, for up to three pairs of endings. The values are those of the pair with the highest work of separation less the cost of its two cuts, which is the potential's less what the bare slabs gain in DFT.", "check_against_measurements": {"summary": "The works were compared with published values for 30 pairs. The 6 pairs of solid elements, whose values rest on estimated surface energies, were 0.27 J/m² off (root mean square), but the 24 of a metal on a carbide, nitride or boride, mostly measured as liquid drops and then raised by 28% (the median by which the solid metals' calculated surface energies exceed their liquids' measured surface tensions), were 1.3 J/m² too high on average, and their differences hardly beat predicting none (1.15 against 1.26 J/m²). The work functions of 41 faces, nearly all of elements, were 0.31 eV off, and 0.11 eV too low on average. Works between other compounds, and the distance, are unchecked. About a fifth of the library was added after this comparison: most of its magnets, ordered alloys and semimetals, every crystal of over 24 atoms, and those with Pr, Nd or a noble gas.", "properties": {"work of separation": {"bar": "missed, with an error in a change of 1.18 J/m², against a bar of 0.45 and 1.44 for predicting no change", "least_change_taken_as_resolved": "1.45 J/m²"}, "contact potential": {"bar": "missed, with an error in a change of 0.41 eV, against a bar of 0.30 and 0.82 for predicting no change", "least_change_taken_as_resolved": "0.45 eV"}}}, "warnings": ["Only those faces of V₆C₅ that have small cells were tried, so it may have one of lower energy.", "Nothing tests how far the two crystals would react in time, or whether this interface could be grown. Other faces, endings or oxygen contents can give very different values."], "substrate": {"formula": "V6C5", "space_group": "P3_112", "lattice_lengths_A": [5.075, 5.075, 14.283], "face": "(0001)", "cells_in_the_ending": 1, "outer_planes_before_relaxing": "C, V₃ at 1.2 Å, C₃ at 2.4 Å (the cut goes through a plane of C₂, and leaves it partly filled, with C)", "on_the_relaxed_bare_face": "each element's outermost atom lies at a depth of 0.0 Å for C and 1.1 Å for V", "bare_work_function_eV": 5.49}, "film": {"formula": "YbHg", "space_group": "Pm-3m", "lattice_lengths_A": [3.637, 3.637, 3.637], "face": "(111)", "cells_in_the_ending": 1, "outer_planes_before_relaxing": "Hg, Yb at 1.0 Å, Hg at 2.1 Å", "on_the_relaxed_bare_face": "each element's outermost atom lies at a depth of 0.0 Å for Hg and 0.8 Å for Yb", "note": "The lattice lengths are the unstrained crystal's, and the bare levels the strained film's.", "bare_work_function_eV": 3.71}, "fit": "1 cell of YbHg(111) on 1 of V₆C₅(0001), with [1-10] along [11-20], in 22.3 Å² and 45 atoms; the film is strained by −1.3% and −1.3% in the plane and +1.0% along its normal", "values": {"work_of_separation_J_per_m2": 2.65, "shortest_distance_across_A": 2.33, "contact_potential_eV": -1.78}, "standard_errors": {"work_of_separation_J_per_m2": 0.01, "contact_potential_eV": 0.52, "shortest_distance_across_A": 0.04}, "definitions": {"work_of_separation_J_per_m2": "The energy to part the interface into two relaxed slabs, with the film still strained.", "shortest_distance_across_A": "The shortest distance between an atom of the substrate and one of the film.", "contact_potential_eV": "The film's work function less the substrate's, on the bare faces that join.", "standard_errors": "Rough allowances for tied endings, a field in a slab, charge in r²SCAN's bands or a semimetal's gap on the k-mesh. They aren't statistical, and leave out the method's own error."}, "search": ["the learned potential PET-MAD, with D3's dispersion, relaxed 32 placings of 2 pairs of endings, and has a work of separation of 2.40 J/m² for this one", "V₆C₅ ends, before relaxing and in one cell of its face, in C, V₃ at 1.2 Å, C₃ at 2.4 Å (the cut goes through a plane of C₂, and leaves it partly filled, with C)", "YbHg ends, before relaxing and in one cell of its face, in Hg, Yb at 1.0 Å, Hg at 2.1 Å", "the potential has no spin, and was given Ca in place of Yb"], "other_endings": ["in the same DFT with YbHg ending in Yb, Hg at 1.0 Å, Yb at 2.1 Å, which ranks 0.01 J/m² behind: contact potential −2.81 eV and work of separation 2.63 J/m², with a bare work function of 2.68 eV for YbHg and Hg–C nearest across (its joined cell's furthest atom, of Yb, moved 0.48 Å)", "another pair of endings ties with the first, in this ranking or in the potential's alone, so its values could have come first"], "bonding": "shortest distance across 2.33 Å (Hg–C, the film's atom first); contacts within 1.17 times their covalent radii and 0.7 Å of both atoms' shortest: Hg–C 4.5 per nm² at 2.33 Å, Yb–C 4.5 per nm² at 2.44 Å, Hg–V 9.0 per nm² at 2.78–2.98 Å", "structure": {"cell_A": [[5.075, 0.0, 0.0], [-2.537, 4.395, 0.0], [0.0, 0.0, 40.32]], "symbols": "C V V V C C C V V V C C V V V C C C V V V C C V V V C C C V V V C Yb Hg Yb Hg Yb Hg Yb Hg Yb Hg Yb Hg", "substrate_atoms": 33, "positions_from_the_learned_potential_A": [[1.68, 1.01, 6.56], [3.24, 0.99, 7.65], [-1.62, 4.04, 7.65], [0.9, 2.35, 7.76], [0.0, 3.91, 8.75], [2.54, 2.45, 8.76], [-0.0, 0.99, 8.76], [-0.96, 2.45, 9.91], [1.74, 4.01, 9.91], [1.75, 0.87, 10.0], [3.39, 0.97, 11.15], [-1.69, 3.9, 11.15], [2.67, 2.44, 12.36], [-0.07, 0.86, 12.37], [-0.06, 4.01, 12.44], [-0.82, 2.45, 13.54], [1.69, 0.98, 13.54], [1.67, 3.9, 13.54], [0.91, 2.34, 14.63], [-1.82, 3.9, 14.7], [3.45, 1.09, 14.72], [2.53, 2.44, 15.92], [0.0, 0.99, 15.92], [1.63, 1.08, 17.15], [1.81, 3.9, 17.1], [-0.91, 2.34, 17.17], [0.83, 2.44, 18.3], [3.36, 0.98, 18.3], [-1.7, 3.9, 18.32], [0.07, 3.91, 19.29], [-0.09, 0.86, 19.44], [2.43, 2.56, 19.46], [1.67, 3.92, 20.6], [2.69, 3.92, 33.76], [0.15, 2.46, 32.53], [2.69, 0.99, 31.42], [2.69, 3.92, 30.43], [0.16, 2.46, 29.22], [2.69, 0.99, 28.09], [2.69, 3.92, 27.03], [0.16, 2.46, 25.95], [2.7, 1.0, 24.83], [2.71, 3.92, 23.67], [0.19, 2.45, 22.25], [2.62, 0.97, 21.75]], "relaxed_positions_A": [[1.68, 1.01, 6.56], [3.24, 0.99, 7.65], [-1.62, 4.04, 7.65], [0.9, 2.35, 7.76], [0.0, 3.91, 8.75], [2.54, 2.45, 8.76], [-0.0, 0.99, 8.76], [-0.96, 2.45, 9.91], [1.74, 4.01, 9.91], [1.75, 0.87, 10.0], [3.39, 0.97, 11.15], [-1.69, 3.9, 11.15], [2.67, 2.44, 12.36], [-0.07, 0.86, 12.37], [-0.06, 4.01, 12.44], [-0.82, 2.45, 13.54], [1.69, 0.98, 13.54], [1.67, 3.9, 13.54], [0.91, 2.34, 14.63], [-1.82, 3.9, 14.7], [3.45, 1.09, 14.72], [2.53, 2.44, 15.92], [-0.0, 0.98, 15.92], [1.61, 1.08, 17.16], [1.82, 3.9, 17.12], [-0.92, 2.33, 17.17], [0.82, 2.44, 18.3], [3.36, 0.97, 18.3], [-1.7, 3.91, 18.32], [0.06, 3.9, 19.32], [-0.1, 0.88, 19.44], [2.44, 2.54, 19.46], [1.64, 3.87, 20.6], [3.01, 4.06, 33.65], [0.47, 2.6, 32.41], [3.01, 1.13, 31.31], [3.01, 4.06, 30.31], [0.47, 2.6, 29.11], [3.01, 1.13, 27.97], [3.01, 4.06, 26.91], [0.49, 2.59, 25.88], [3.04, 1.12, 24.83], [3.07, 4.06, 23.68], [0.56, 2.56, 22.35], [3.03, 1.12, 21.78]], "largest_force_eV_per_A": 0.028}, "run_times": ["structure search with the learned potential PET-MAD and D3 (45 atoms): 146 s on 16 vCPUs (AMD EPYC).", "r²SCAN+rVV10 relaxation of a slab in our DFT code, 4 runs (12 to 45 atoms): 109 to 580 s each on 16 vCPUs (AMD EPYC).", "r²SCAN+rVV10 single point of a slab in our DFT code, 4 runs (12 to 45 atoms): 75 to 424 s each on 16 vCPUs (AMD EPYC, Intel Xeon).", "r²SCAN+rVV10 relaxation of a slab in our DFT code (33 atoms): 37 s on 16 vCPUs (AMD EPYC).", "r²SCAN+rVV10 single point of a slab in our DFT code (33 atoms): 25 s on 16 vCPUs (AMD EPYC)."]}